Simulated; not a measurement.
{"formula": "NaI", "space_group": "Fm-3m", "property": "the electronic and static permittivities, Born charges and optical vibrations at Γ", "method": {"name": "the dielectric response, starting from the crystal as relaxed in B3LYP", "program": "our DFT code", "run_in": "B3LYP", "as_run": ["Our DFT code calculated the response to a field and the vibrations at Γ by perturbation theory in B3LYP, for the relaxed crystal."], "by_quantity": ["birefringence: B3LYP, of the electrons alone, at long wavelengths; in size", "refractive index: B3LYP, of the electrons alone, at long wavelengths"], "in_general": "Perturbation theory gives the electronic permittivity and, except in most magnets, the Born charges. Where it can't take the ground state's functional, another stands in. Harmonic vibrations give the ions' part. Against measurements, r²SCAN's electronic permittivity was typically 5% off (HSE06's 2%), at worst 31% high or 66% low, and the top frequency 3%. Across 120 crystals, r²SCAN's static permittivity was typically 4% off below 20, and 21% above. Our DFT code gives the electrons' response and force constants. A repeat uses VASP. Our own scripts take slopes where runs give only forces or Berry phases, impose symmetry and sum rules, find the modes, and apply Gonze and Lee's formulas."}, "notes": ["Our DFT code calculated the response to a field and the vibrations at Γ by perturbation theory in B3LYP, for the relaxed crystal."], "structure": {"cell": {"a": 6.586}, "sites": [["Na", "4a", 0, 0, 0], ["I", "4b", 0.5, 0.5, 0.5]], "relaxed_in": "B3LYP", "starting_structure": "a measured one from the Crystallography Open Database"}, "values": {"electronic_permittivity": 3.04, "static_permittivity": 9.4, "refractive_index": 1.743, "birefringence": 0, "lowest_optical_vibration_at_Γ_in_cm⁻¹": 91, "highest_vibration_at_Γ_without_the_longitudinal_shift_in_cm⁻¹": 91, "highest_vibration_at_Γ_with_the_longitudinal_shift_in_cm⁻¹": 160}, "notes_on_the_results": {"notes": ["Electronic permittivity ε∞, with the ions held: 3.04. Well below the gap and above the vibrations, the mean gives a refractive index of 1.743.", "Born charges in e, as means over directions: Na +1.22, I −1.22.", "Static permittivity, with the ions free and the cell held: 9.36. The ions' part comes from the vibration at 91 cm⁻¹, whose kinetic energy is 85% Na and 15% I.", "Optical vibrations at Γ, without the longitudinal shift, in cm⁻¹: 91* (×3). Those marked * are infrared-active. With the field that a long polar wave brings, the highest frequency in any direction is 160 cm⁻¹."]}, "run_times": {"this_calculation": ["Our DFT code, B3LYP DFPT Γ-point phonons with their ground state (2 atoms, 5×5×5 k-mesh): 12 s on 16 vCPUs (Intel Xeon).", "Our DFT code, B3LYP single point (2 atoms, 4×4×4 k-mesh): 18 s on 16 vCPUs (Intel Xeon).", "Our DFT code, B3LYP DFPT permittivity and Born charges with their ground state, 2 runs (2 atoms): 25 s (4×4×4 k-mesh) and 50 s (5×5×5 k-mesh) on 16 vCPUs (Intel Xeon).", "Together these used 28 vCPU-minutes."]}}